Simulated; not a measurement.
{"formula": "MgZn2Cr3O8", "space_group": "R-3m", "property": "magnetic ground state among collinear orders", "method": {"name": "r²SCAN+U (U = 1 eV on Cr)", "program": "dft", "known_error": "On oxides and halides with a U in our tests, it told rightly whether a magnet has a net moment or is an antiferromagnet in 158 of 184, missed measured ordered moments by 0.3 μB on average, and gave an order to 10 of 11 that really have none. Its competing phases and elements may have used any of our builds. Put on one zero, their energies agreed within 0.13 meV per atom in nine of ten, but about one magnetic run in fifty ended in another state."}, "notes": ["The moments are spins alone, and a site's is that within a sphere whose radius is about 0.4 of its atom's shortest bond.", "A label such as O2 counts that element's sites, in the structure's order.", "The polarisation is averaged over about 0.1 eV."], "caution": "Some of these results are doubtful; see the notes after them.", "structure": {"cell": {"a": 5.89, "c": 14.355}, "sites": [["Mg", "3a", 0, 0, 0], ["Zn", "6c", 0, 0, 0.3793], ["Cr", "9d", 0.5, 0, 0.5], ["O", "6c", 0, 0, 0.2403], ["O", "18h", 0.1531, 0.8469, 0.0922]], "relaxed_in": "r²SCAN+U (U = 1 eV on Cr)", "starting_structure": "a guess, made by putting other elements into another crystal's structure, and relaxing or resizing it with learned potentials"}, "values": {"magnetic_order": "ferromagnetic", "kind_of_order_is_decided_in_this_method": true, "net_moment_μB_per_formula_unit": 8.0, "magnetisation_T": 0.65, "site_moments_μB": {"Cr": 2.25, "O2": -0.03}, "spin_polarisation_at_fermi_level_percent": 100, "whole_band_gap_of_the_insulating_spin_eV": 4.04, "list_of_orders": [{"order": "parallel spins", "energy_meV_per_magnetic_atom": 0}, {"order": "spins opposed in none of the Cr–Cr pairs at 2.95 Å, all at 5.08 Å and none at 5.10 Å", "energy_meV_per_magnetic_atom": 6.7}, {"order": "spins opposed in 1/3 of the Cr–Cr pairs at 2.95 Å, 1/3 at 5.08 Å and 2/3 at 5.10 Å", "energy_meV_per_magnetic_atom": 23}, {"order": "spins opposed in 1/3 of the Cr–Cr pairs at 2.95 Å, 1/6 at 5.08 Å and 2/3 at 5.10 Å", "energy_meV_per_magnetic_atom": 27}]}, "ground_state": {"method": "r²SCAN+U", "program": "dft", "energy_above_hull_meV_per_atom": 9}, "notes_on_the_results": {"notes": ["By their coarse meshes of k-points, the list's energies can be several meV off.", "This is the lowest state found from nine collinear starts. The list's distances and energies, per Cr, are from rougher runs with fewer k-points, on the structure relaxed from parallel spins. With the full k-points, and relaxed only where that promised a gain, the best other state lies 6.8 meV per Cr higher. The list leaves out further states, from +44 up.", "The electrons with a U may settle in several states, and this is the lowest that a search found in this cell.", "It is a half-metal, with its gap in the minority spin.", "The crystal comes out as a metal with its U, which suits insulators: a U favours moments, and an order of charges or orbitals that would open a gap can be missed."]}}